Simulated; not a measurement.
{"formula": "LaPdCu2Ga2", "space_group": "Cmmm", "property": "optical response and colour of a metal", "method": {"name": "r²SCAN", "program": "dft", "known_error": "In our tests on 21 metals, its reflectance near 633 nm missed the measured one by 4 percentage points in the median, but by 19 to 28 in copper, TiN and AuAl₂, and in an earlier test by 38 in VN."}, "notes": ["The spectrum is that of independent particles, without local fields or spin–orbit coupling. The free electrons' damping isn't calculated, but taken as 0.1 eV. The transitions between bands are smeared by 0.1 eV, and their lifetimes, which would smooth peaks and dips, are left out.", "A reflectance is a flat surface's at normal incidence, and the colour is that of its mirror reflection in daylight. They and ε are means over polarisations. The film is free-standing and has that mean ε, and the sunlight is AM1.5G. The sphere is far smaller than the wavelength, and a value for a range is a mean over photon energy.", "r²SCAN puts the filled d bands of Cu too high, so any transitions from them begin too low, in a true metal by some tenths of an eV. r²SCAN misplaces the f levels of La, so the transitions from or to them are unreliable.", "The lowest plasmon is taken as the first energy at which ε₁ rises through zero with an ε₂ under 2, or under 5 if that zero is sharp. The strongest peak of energy loss can lie far higher. Over 8 eV ε₁ often grazes zero, so the plasmon can be many eV wide, and another zero could have counted. Its energy hasn't been tested against measurement."], "values": {"unscreened_plasma_energy_of_free_electrons_eV": 5.06, "least_unscreened_plasma_energy_over_polarisations_eV": 4.03, "polarisation_of_plasmon_and_onset": "along c", "lowest_plasmon_eV": 13.58, "interband_onset_eV": null, "reflectance_percent": {"450 nm": 45, "550 nm": 52, "633 nm": 59, "650 nm": 59}, "permittivity_at_633_nm": {"ε1": -5.5, "ε2": 14}, "interband_ε2": {"0.5 eV": 71, "0.75 eV": 36, "1 eV": 27, "1.25 eV": 19, "1.5 eV": 17, "2 eV": 13, "3 eV": 12, "5 eV": 8.1}, "plasmonic_quality_−ε1/ε2_at_633_nm": 0.4, "colour_CIELAB": {"L*": 77, "a*": 2, "b*": 7, "C*": 8}, "sunlight_absorbed_by_an_opaque_piece_percent": 38, "daylight_through_a_10_nm_film_percent": 35, "width_of_hyperbolic_range_eV": 0.0, "absorption_of_a_small_sphere_in_water_um2_per_um3": {"400 to 700 nm": 21, "700 to 1350 nm": 5.7}, "mean_interband_ε2_from_800_to_2500_nm": 29}, "structure": {"cell": {"a": 5.258, "b": 9.979, "c": 3.952}, "sites": [["La", "2a", 0, 0, 0], ["Pd", "2c", 0.5, 0, 0.5], ["Cu", "4f", 0.25, 0.25, 0.5], ["Ga", "4i", 0, 0.3206, 0]], "relaxed_in": "r²SCAN", "starting_structure": "a calculated one from the Open Quantum Materials Database"}, "ground_state": {"method": "r²SCAN", "program": "dft", "energy_above_hull_meV_per_atom": 81, "magnetic_order": "none"}, "notes_on_the_results": {"notes": ["The free electrons' plasma energy is 5.06 eV (4.6 along a, 4.0 along b and 6.3 along c). The plasmon is given for light polarised along c, where the crystal conducts best. That polarisation's ε₁ first rises through zero at 3.34 eV, but with an ε₂ of 6.9 that is too damped to count as a plasmon. The lowest zero that is sharp, or has little loss, is the plasmon at 13.58 eV.", "Up to 8 eV, the mean ε₂ of the transitions between bands has a local peak of 12 at 2.9 eV. For light polarised along c, the ε₂ of the transitions between bands is already over 1 at 0.3 eV, the lowest energy that is looked at, so no onset is given. A clear window, in which it stays under 1 just above the plasmon, is looked for only where the plasmon lies under 5 eV.", "At 633 nm, by axis, ε is −3.1 + 12i along a, −1.9 + 18i along b and −12 + 11i along c. Depending on the polarisation, it reflects 51% along a, 54% along b and 70% along c, a contrast of 19 points.", "The absorption of a small sphere of it in water has no strong, clear peak between 0.5 and 5 eV, but rises to 65 μm² per μm³ by 5 eV. The sphere's plasmon needs ε₁ near −3.5 and a small ε₂.", "From 2.35 eV to 3.04 eV, ε₁ is negative for one polarisation and positive for another, and that is the widest of several such stretches. But to count as hyperbolic it has to be larger in size than ε₂ in both, and no such range is 0.05 eV wide. Within that stretch it comes nearest at 2.68 eV, where ε is 3.7 + 11i along a, 3.1 + 13i along b and −4.2 + 6.8i along c."]}, "run_times": {"this_property": ["r²SCAN single point with independent-particle optics (6 atoms, 576 k-points, 288-point k-mesh for the optics, 97 bands, k·p interpolation between the k-points): 65 s on 4 vCPUs (AMD EPYC)."]}}